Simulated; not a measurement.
{"formula": "Sc2Rh5SnSi2", "space_group": "P4/mbm", "property": "orbital make-up of the electronic states", "method": {"name": "r²SCAN, with Löwdin's projections of the states", "program": "our DFT code", "known_error": "In our tests on 61 crystals, our DFT code and VASP agreed within 0.05 eV on a centre and 1 point on a share nine times in ten, but another choice of orbitals often changes a share by 10 to 60% of itself, and typically moves a centre by 0.1 eV, or by 0.3 for an early metal's d and 0.7 for a metal's p."}, "notes": ["Our DFT code projects the states on free atoms' orbitals, made orthogonal by Löwdin's method, and our own script averages over energy, so counts and shares are approximate.", "A shell's centre is the mean energy of the middle 80% of its filled states, over all its element's atoms, and its marks are the means around their 10% and 90% points. Its count includes its share of the bonds, so a formally empty shell has one too.", "Energies are from the Fermi level, and states are counted down to −12 eV, or −17 for Sc 3d, Sn 5s, Sn 5p and Si 3p. A shell may have gaps between its marks, so its centre is a mean and needn't be a level. Weight in a distant band can pull a mark far out, and the centre too.", "Densities of states are of both spins, and are converged to about 5%, except beside narrow peaks and in dips. Those at the Fermi level are averaged over about 0.1 eV, so beside a steep edge they take in its tail.", "The rest of the states lies in shells that aren't named, such as most elements' outer s, or in no orbital, as between the atoms. Most metals' empty p shells aren't projected on, so their neighbours' counts and shares take in part of that weight.", "The d shell of Sc is wide enough to take in part of the neighbours' states, so its weight in the filled states and at the Fermi level can be too high.", "These states are calculated without spin–orbit coupling, which would split Sn 5p."], "structure": {"cell": {"a": 9.442, "c": 3.495}, "sites": [["Sc", "4g", 0.1743, 0.6743, 0], ["Rh", "2c", 0, 0.5, 0.5], ["Rh", "8j", 0.0718, 0.2139, 0.5], ["Sn", "2a", 0, 0, 0], ["Si", "4g", 0.3768, 0.8768, 0]], "relaxed_in": "r²SCAN", "starting_structure": "a calculated one from the Alexandria database"}, "values": {"filled_shells": {"Sc 3d": {"electrons_per_atom": 1.7, "centre_eV": -2.86, "lower_mark_eV": -6.3, "upper_mark_eV": -0.6}, "Rh 4d": {"electrons_per_atom": 8.4, "centre_eV": -3.27, "lower_mark_eV": -5.5, "upper_mark_eV": -1.6}, "Sn 5s": {"electrons_per_atom": 1.3, "centre_eV": -8.54, "lower_mark_eV": -10.0, "upper_mark_eV": -4.2}, "Sn 5p": {"electrons_per_atom": 2.7, "centre_eV": -3.97, "lower_mark_eV": -6.5, "upper_mark_eV": -1.3}, "Si 3p": {"electrons_per_atom": 2.7, "centre_eV": -4.85, "lower_mark_eV": -6.6, "upper_mark_eV": -1.7}}, "states_at_the_fermi_level_per_eV_per_atom": 0.4, "mean_states_per_eV_per_atom_in_ranges_from_the_fermi_level": {"−1.5 to 0 eV": 0.37, "−0.3 to 0 eV": 0.35, "0 to 0.3 eV": 0.5, "0 to 1.5 eV": 0.72}, "shares_at_the_fermi_level_percent": {"Rh 4d": 41, "Sc 3d": 24, "Si 3p": 7, "Sn 5p": 5, "Sn 5s": 1, "the rest": 23}, "states_at_the_fermi_level_per_eV_per_atom_of_its_element": {"Sc 3d": 0.47, "Rh 4d": 0.32, "Sn 5s": 0.048, "Sn 5p": 0.18, "Si 3p": 0.14}}, "ground_state": {"method": "r²SCAN", "program": "our DFT code", "energy_above_hull_meV_per_atom": 21, "magnetic_order": "none"}, "notes_on_the_results": {"notes": ["Within 1.5 eV of the Fermi level the density of states, per eV and atom and averaged over about 0.1 eV, is highest (1.20) at +1.05 eV. It stays above half of that from +0.58 to +1.33 eV. Within 1.5 eV of the Fermi level it is lowest (0.18) at −0.75 eV."]}, "run_times": {"this_property": ["Our DFT code, r²SCAN single point with density of states (20 atoms, 160 k-points, 931-point k-mesh for the density of states): 57 s on 16 vCPUs (Intel Xeon)."]}}